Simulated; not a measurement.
{"formula": "MgB2", "space_group": "P6/mmm", "property": "a first look at the mean thermal expansion and, from orthorhombic up, each axis's", "method": {"name": "quasi-harmonic phonons in a learned potential, starting from the crystal as relaxed in r²SCAN", "program": "the learned potential PET-OMat", "settings": {"potential": "PET-OMat"}, "run_in": "PET-OMat", "by_quantity": ["bulk modulus: PET-OMat, Reuss's bound at 300 K, on a structure that the potential relaxed and DFT didn't", "Grüneisen parameter: PET-OMat, quasi-harmonic to first order, on a structure that the potential relaxed and DFT didn't, at 300 K", "heat capacity: PET-OMat, quasi-harmonic to first order, at constant pressure, on a structure that the potential relaxed and DFT didn't, at 300 K", "linear thermal expansion: PET-OMat, quasi-harmonic to first order, on a structure that the potential relaxed and DFT didn't, at 300 K; a mean over directions", "mean linear thermal expansion: PET-OMat, quasi-harmonic to first order, on a structure that the potential relaxed and DFT didn't; a mean over directions"], "in_general": "The potential, not DFT, relaxes the crystal, whose phonons are calculated with it pulled and pushed. Grüneisen's relation gives the expansion, at the volume of 0 K. A potential's phonons can change erratically with strain. Which axis expands most is often wrong. The potential gives the forces and stresses. Our own scripts relax the crystal and take its compliance and force constants by finite differences, phonopy interpolates those, and the scripts sum over the modes.", "caveats": ["This first-order formula was chosen here over the full quasi-harmonic one because it matched measured expansions better, and this crystal may have been among those compared."]}, "caution": "Some of these results are doubtful; see the notes after them.", "structure": {"cell": {"a": 3.068, "c": 3.514}, "sites": [["Mg", "1a", 0, 0, 0], ["B", "2d", "1/3", "2/3", 0.5]], "relaxed_in": "r²SCAN", "starting_structure": "a measured one from the Crystallography Open Database"}, "values": {"mean_linear_thermal_expansion_at_300_K_by_a_learned_potential_in_10⁻⁶/K": 9.1, "mean_linear_thermal_expansion_from_300_to_1000_K_by_a_learned_potential_in_10⁻⁶/K": 11.9, "mean_Grüneisen_parameter_at_300_K_by_a_learned_potential": 1.34, "thermal_pressure_coefficient_at_300_K_by_a_learned_potential_in_MPa/K": 3.77, "Reuss_bulk_modulus_at_300_K_by_a_learned_potential_in_GPa": "136.0 (and 143.7 at 0 K without vibrations)", "heat_capacity_at_constant_pressure_at_300_K_by_a_learned_potential_in_J/(K·mol_of_atoms)": 16.7, "thermal_expansion_along_a_at_300_K_by_a_learned_potential_in_10⁻⁶/K": 7.2, "thermal_expansion_along_b_at_300_K_by_a_learned_potential_in_10⁻⁶/K": 7.2, "thermal_expansion_along_c_at_300_K_by_a_learned_potential_in_10⁻⁶/K": 13.0}, "notes_on_the_results": {"notes": ["Thermal expansion, quasi-harmonic to first order, in the learned potential PET-OMat, which learned PBE. The potential itself relaxed the crystal, to 9.62 Å³ per atom, and every value here is for that structure, which DFT didn't relax. The phonons are on a dense mesh, with the crystal pulled and pushed a little. The axes are those of its cell in P6/mmm, with a = 3.08 and c = 3.51 Å. The values along them are very unsure: the length of our pulls alone can part two equivalent directions by 10 × 10⁻⁶/K, as it did when hcp Zr was treated as orthorhombic. It leaves out electrons, spins, defects, melting and other changes of phase, and any anharmonicity beyond the modes' shift with strain.", "At 300 K the mean linear coefficient is 9.1 × 10⁻⁶/K: 7.2 across c and 13.0 along c. The mean coefficient is 2.3 at 100 K, 6.5 at 200 K, 10.6 at 400 K, 11.5 at 500 K, 12.4 at 700 K and 12.9 at 1000 K, and averages 11.9 from 300 to 1000 K. The modes and the stiffness are kept as at 0 K, so a real crystal's coefficient usually rises further when hot.", "At 300 K the coefficient is the mean Grüneisen parameter, 1.34, times the heat capacity, 2.81 J/(K cm³), over three times the bulk modulus, 137.8 GPa by Reuss's bound, all at the volume that zero-point motion gives at 0 K. The first two multiply to the thermal pressure coefficient, by which the pressure rises at fixed volume: 3.77 MPa/K.", "The lowest third of the modes, at 254 cm⁻¹ on average and with 89% of their kinetic energy on Mg, have a Grüneisen parameter of 1.55, and add 4.7 × 10⁻⁶/K to the mean coefficient. For the middle third (461 cm⁻¹, 90% on B) those are 1.12 and 2.6, and for the highest (699 cm⁻¹, 100% on B) 1.27 and 1.9.", "If the cell were held, the thermal pressure would grow by 3.38 across c and 4.32 along c, in MPa/K. The compliances that turn that into strain, at the volume of 0 K, are S₁₁ + S₁₂ = 2.12, S₁₃ = 0.00 and S₃₃ = 3.01 per TPa.", "Zero-point motion changes the static crystal's volume by +1.30%, and warming to 300 K by a further +0.39%. That takes the bulk modulus from the static crystal's 143.7 GPa to 136.0. The heat capacity at 300 K is 16.5 J/(K·mol of atoms) at constant volume, and 16.7 at constant pressure."], "on_the_method": {"caveats": ["The phonons are on a dense mesh, with the crystal pulled and pushed a little. The axes are those of its cell in P6/mmm, with a = 3.08 and c = 3.51 Å. The values along them are very unsure: the length of our pulls alone can part two equivalent directions by 10 × 10⁻⁶/K, as it did when hcp Zr was treated as orthorhombic. It leaves out electrons, spins, defects, melting and other changes of phase, and any anharmonicity beyond the modes' shift with strain."]}}, "run_times": {"this_calculation": ["The learned potential PET-OMat, relaxation (3 atoms): 9 s on 4 vCPUs (AMD EPYC).", "The learned potential PET-OMat, relaxation, and quasi-harmonic phonons in supercells (3-atom unit cell): 48 s on 4 vCPUs (AMD EPYC).", "Together these used 3.8 vCPU-minutes."]}}